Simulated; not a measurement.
{"formula": "C26H22N4O4", "space_group": "P-1", "property": "electric field gradients and quadrupole couplings", "method": {"name": "r²SCAN+rVV10", "program": "dft", "known_error": "In our tests on 74 crystals, 83 quadrupole couplings of various elements lay typically 10% from the measured ones, and within 25% four times in five, though small ones can be far off."}, "notes": ["The gradients are for atoms at rest. Vzz is the tensor's principal value of largest size. A coupling is the size of eQVzz/h, for the isotope's tabulated quadrupole moment Q (Stone, IAEA, INDC(NDS)-0833, 2021). A site's number counts its element's sites in the structure's order.", "Our tests had no ²H, and no ¹⁴N in a molecule. Where water or a CH₃, NH₃ or NH₄ group turns, a measured coupling is an average, and can be far smaller.", "The remaining notes are on the crystal's structure and ground state.", "In a crystal of molecules, the gap in r²SCAN+rVV10 was typically 35 to 45% narrower than by G₀W₀ in our tests."], "caution": "Some of these results are doubtful; see the notes after them.", "values": {"sites": {"C1": {"Vzz_1e21_V_per_m2": 2.99, "asymmetry": 0.1}, "C2": {"Vzz_1e21_V_per_m2": 3.35, "asymmetry": 0.08}, "C3": {"Vzz_1e21_V_per_m2": 2.18, "asymmetry": 0.67}, "C4": {"Vzz_1e21_V_per_m2": 3.37, "asymmetry": 0.09}, "C5": {"Vzz_1e21_V_per_m2": 3.53, "asymmetry": 0.1}, "C6": {"Vzz_1e21_V_per_m2": 2.81, "asymmetry": 0.17}, "C7": {"Vzz_1e21_V_per_m2": 3.49, "asymmetry": 0.14}, "C8": {"Vzz_1e21_V_per_m2": 3.6, "asymmetry": 0.86}, "C9": {"Vzz_1e21_V_per_m2": 3.36, "asymmetry": 0.01}, "C10": {"Vzz_1e21_V_per_m2": 3.21, "asymmetry": 0.71}, "C11": {"Vzz_1e21_V_per_m2": 2.43, "asymmetry": 0.7}, "C12": {"Vzz_1e21_V_per_m2": 3.27, "asymmetry": 0.15}, "C13": {"Vzz_1e21_V_per_m2": 3.93, "asymmetry": 0.03}, "H1": {"Vzz_1e21_V_per_m2": 2.87, "asymmetry": 0.07, "isotope": "2H", "quadrupole_coupling_size_MHz": 0.198, "highest_NQR_line_MHz": 0.152}, "H2": {"Vzz_1e21_V_per_m2": 2.88, "asymmetry": 0.03, "isotope": "2H", "quadrupole_coupling_size_MHz": 0.199, "highest_NQR_line_MHz": 0.151}, "H3": {"Vzz_1e21_V_per_m2": 2.87, "asymmetry": 0.04, "isotope": "2H", "quadrupole_coupling_size_MHz": 0.198, "highest_NQR_line_MHz": 0.15}, "H4": {"Vzz_1e21_V_per_m2": 2.67, "asymmetry": 0.05, "isotope": "2H", "quadrupole_coupling_size_MHz": 0.184, "highest_NQR_line_MHz": 0.141}, "H5": {"Vzz_1e21_V_per_m2": 2.86, "asymmetry": 0.06, "isotope": "2H", "quadrupole_coupling_size_MHz": 0.198, "highest_NQR_line_MHz": 0.151}, "H6": {"Vzz_1e21_V_per_m2": 2.76, "asymmetry": 0.08, "isotope": "2H", "quadrupole_coupling_size_MHz": 0.19, "highest_NQR_line_MHz": 0.146}, "H7": {"Vzz_1e21_V_per_m2": 2.89, "asymmetry": 0.04, "isotope": "2H", "quadrupole_coupling_size_MHz": 0.2, "highest_NQR_line_MHz": 0.152}, "H8": {"Vzz_1e21_V_per_m2": 2.87, "asymmetry": 0.07, "isotope": "2H", "quadrupole_coupling_size_MHz": 0.198, "highest_NQR_line_MHz": 0.152}, "H9": {"Vzz_1e21_V_per_m2": 2.83, "asymmetry": 0.04, "isotope": "2H", "quadrupole_coupling_size_MHz": 0.195, "highest_NQR_line_MHz": 0.148}, "H10": {"Vzz_1e21_V_per_m2": 2.05, "asymmetry": 0.13, "isotope": "2H", "quadrupole_coupling_size_MHz": 0.141, "highest_NQR_line_MHz": 0.111}, "H11": {"Vzz_1e21_V_per_m2": 2.87, "asymmetry": 0.03, "isotope": "2H", "quadrupole_coupling_size_MHz": 0.198, "highest_NQR_line_MHz": 0.15}, "O1": {"Vzz_1e21_V_per_m2": -14.6, "asymmetry": 0.11, "isotope": "17O", "quadrupole_coupling_size_MHz": 9.03, "highest_NQR_line_MHz": 2.7}, "O2": {"Vzz_1e21_V_per_m2": 12.4, "asymmetry": 0.18, "isotope": "17O", "quadrupole_coupling_size_MHz": 7.69, "highest_NQR_line_MHz": 2.29}, "N1": {"Vzz_1e21_V_per_m2": -10.4, "asymmetry": 0.06, "Vzz_axis": "at 41° to its shortest bond (to C)", "isotope": "14N", "quadrupole_coupling_size_MHz": 5.14, "highest_NQR_line_MHz": 3.93}, "N2": {"Vzz_1e21_V_per_m2": -8.16, "asymmetry": 0.23, "Vzz_axis": "at 57° to its shortest bond (to C)", "isotope": "14N", "quadrupole_coupling_size_MHz": 4.03, "highest_NQR_line_MHz": 3.26}}}, "structure": {"cell": {"a": 4.349, "b": 11.24, "c": 11.892, "alpha": 108.54, "beta": 100.41, "gamma": 99}, "sites": [["C", "2i", 0.0203, 0.3962, 0.1286], ["C", "2i", 0.0474, 0.8545, 0.0303], ["C", "2i", 0.1162, 0.2496, 0.9475], ["C", "2i", 0.1447, 0.7077, 0.85], ["C", "2i", 0.1492, 0.3751, 0.0273], ["C", "2i", 0.1777, 0.8331, 0.9294], ["C", "2i", 0.2228, 0.4109, 0.552], ["C", "2i", 0.2523, 0.2232, 0.8386], ["C", "2i", 0.3056, 0.8895, 0.5453], ["C", "2i", 0.3244, 0.8269, 0.4265], ["C", "2i", 0.3848, 0.3066, 0.5136], ["C", "2i", 0.3901, 0.2476, 0.3916], ["C", "2i", 0.4547, 0.8524, 0.638], ["H", "2i", 0.0467, 0.494, 0.1902], ["H", "2i", 0.0713, 0.9511, 0.0935], ["H", "2i", 0.1823, 0.9672, 0.5667], ["H", "2i", 0.2332, 0.4529, 0.6495], ["H", "2i", 0.2451, 0.6904, 0.7708], ["H", "2i", 0.2205, 0.8561, 0.3524], ["H", "2i", 0.276, 0.456, 0.0106], ["H", "2i", 0.3059, 0.9143, 0.9127], ["H", "2i", 0.2719, 0.2809, 0.3231], ["H", "2i", 0.4429, 0.3043, 0.7385], ["H", "2i", 0.4474, 0.9022, 0.7315], ["O", "2i", 0.2477, 0.1143, 0.772], ["O", "2i", 0.373, 0.3286, 0.8188], ["N", "2i", 0.0707, 0.4509, 0.4733], ["N", "2i", 0.4753, 0.7311, 0.3971]], "relaxed_in": "r²SCAN+rVV10", "starting_structure": "a measured one from the Crystallography Open Database"}, "ground_state": {"method": "r²SCAN+rVV10", "program": "dft", "energy_above_hull_meV_per_atom": 224, "magnetic_order": "none"}, "notes_on_the_results": {"notes": ["By Löwdin's projections, N1's p orbital along the axis of Vzz holds 1.56 electrons, and the two across it 1.08 each on average; N2's p orbital along the axis of Vzz holds 1.55 electrons, and the two across it 1.17 each on average. These counts move charge from anions to cations, so they compare only between sites with like neighbours, and to about 0.03 electron. In our tests such counts followed large changes of a gradient, but not always those of about 10%.", "Where the asymmetry is near 1, Vzz's sign and axis say little.", "The remaining notes are on the crystal's structure and ground state.", "Its volume ends 5% smaller than in the measured structure from which it began. The calculation leaves out thermal and zero-point expansion."]}, "run_times": {"this_property": ["r²SCAN+rVV10 single point with electric field gradients (56 atoms, 90 k-points): 19 s on 16 vCPUs (AMD EPYC).", "r²SCAN+rVV10 single point (56 atoms, 90 k-points): 33 s on 16 vCPUs (AMD EPYC).", "Together these used 14 vCPU-minutes."]}}